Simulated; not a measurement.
{"formula": "SrLaGa3O7", "space_group": "Cmm2", "property": "relaxed structure and formation energy", "method": {"name": "r²SCAN", "program": "dft", "known_error": "On oxides and halides in our tests, it missed measured formation enthalpies by 0.07 eV per atom and volumes by 1% on average. Its competing phases and elements may have used any of our builds. Put on one zero, their energies agreed within 0.13 meV per atom in nine of ten, but about one magnetic run in fifty ended in another state."}, "notes": ["A learned potential took the relaxation's first steps, and DFT finished it. No distortion of lower symmetry was looked for, except any that an order of spins or orbitals brings, so the crystal may be unstable against one.", "The hull is built from a list of measured and predicted phases of these elements, in the same method. Most of those were relaxed by a learned potential and then loosely by DFT, which in a few left the potential's cell as it was.", "A label such as Ga1 counts that element's sites, in the structure's order.", "Our list of phases has no other structure of this formula, so none was compared.", "The gap in r²SCAN is typically 20 to 30% too narrow, by our tests."], "values": {"formation_energy_eV_per_atom": -2.684, "energy_above_hull_meV_per_atom": 0, "cohesive_energy_eV_per_atom": 5.53, "band_gap_eV": 3.98, "gap_is_direct": true, "least_direct_gap_eV": 3.98, "density_g_per_cm3": 5.26, "volume_Å3_per_atom": 14.41, "magnetic_order": "none", "dimensions_of_bonding": 3, "is_polar": true, "nearest_neighbours_Å": {"Ga–O": 1.8, "La–O": 2.41, "Sr–O": 2.54}, "neighbours": {"Sr": "8 O at 2.54 to 2.98 Å", "La": "8 O (6 at 2.41 to 2.59 and 2 at 2.91 Å)", "Ga1, Ga2 and Ga3": "4 O at 1.80 to 1.87 Å [GaO₄, with angles of 97 to 121°]", "O1": "2 Ga at 1.82 Å (129° apart) and 2 Sr at 2.54 Å", "O2": "2 Ga at 1.85 Å (124° apart) and 2 La at 2.49 Å", "O3": "1 Ga at 1.80 Å, 1 La at 2.41 Å and 2 Sr at 2.69 Å", "O4": "1 Ga at 1.81 Å, 1 Sr at 2.59 Å and 2 La at 2.59 Å", "O5": "2 Ga at 1.83 and 1.85 Å (115° apart), 1 Sr at 2.58 Å and 1 La at 2.91 Å", "O6": "2 Ga at 1.84 and 1.87 Å (113° apart), 1 La at 2.50 Å and 1 Sr at 2.98 Å"}, "shortest_distances_of_other_pairs_Å": {"Ga–Ga": 3.09, "La–Ga": 3.28, "Sr–Ga": 3.3, "Sr–Sr": 3.68, "La–La": 3.73}, "lowest_mixture_of_other_formulas": [{"formula": "SrGa2O4", "space_group": "P2_1/c", "share_of_atoms": 0.583, "formation_energy_eV_per_atom": -2.46, "structure_is_from": "the Materials Project"}, {"formula": "LaGaO3", "space_group": "Pnma", "share_of_atoms": 0.417, "formation_energy_eV_per_atom": -2.966, "structure_is_from": "the Materials Project"}], "energy_above_that_mixture_meV_per_atom": -13}, "measured": ["Measured on SrLaGa3O7 (P-421m): density 5.25 g/cm³ (single crystal, 298 K, approximate, pink Er-doped crystal, specific gravity)."], "structure": {"cell": {"a": 11.395, "b": 11.372, "c": 5.336}, "sites": [["Sr", "4e", 0, 0.1616, 0], ["La", "4d", 0.3364, 0, 0.0173], ["Ga", "4c", 0.25, 0.25, 0.51], ["Ga", "4d", 0.144, 0, 0.4751], ["Ga", "4e", 0, 0.3565, 0.5426], ["O", "2a", 0, 0, 0.3273], ["O", "2b", 0, 0.5, 0.7067], ["O", "4d", 0.1485, 0, 0.8119], ["O", "4e", 0, 0.3683, 0.205], ["O", "8f", 0.1264, 0.2918, 0.7114], ["O", "8f", 0.2158, 0.1241, 0.305]], "relaxed_in": "r²SCAN", "before_relaxation": {"source": "a calculated one from the Alexandria database", "space_group": "Cmm2", "cell": {"a": 11.469, "b": 11.506, "c": 5.393}, "sites": [["Sr", "4e", 0, 0.1621, 0], ["La", "4d", 0.3363, 0, 0.0203], ["Ga", "4c", 0.25, 0.25, 0.5098], ["Ga", "4d", 0.1444, 0, 0.4769], ["Ga", "4e", 0, 0.3572, 0.5431], ["O", "2a", 0, 0, 0.3267], ["O", "2b", 0, 0.5, 0.7129], ["O", "4d", 0.1499, 0, 0.8134], ["O", "4e", 0, 0.3694, 0.2055], ["O", "8f", 0.1262, 0.2912, 0.7124], ["O", "8f", 0.2169, 0.1236, 0.3042]]}}, "notes_on_the_results": {"notes": ["Through its 8 O, Sr shares a face with 1 Sr, edges with 4 La and 3 Ga, and corners with 7 Ga. Through its 8 O, La shares a face with 1 La, edges with 4 Sr and 3 Ga, and corners with 7 Ga. Through its 4 O, Ga1 shares corners with 4 Sr, 4 La and 4 Ga (Ga–O–Ga 113 to 115°). Through its 4 O, Ga2 shares edges with 2 Sr and 1 La, and corners with 2 Sr, 1 La and 3 Ga (Ga–O–Ga 113 to 129°). Through its 4 O, Ga3 shares edges with 1 Sr and 2 La, and corners with 1 Sr, 2 La and 3 Ga (Ga–O–Ga 115 to 124°).", "The formation energy is relative to fcc Sr (ferromagnetic in r²SCAN, unlike the real metal; the moments lower that metal by about 8 meV per Sr atom), double hcp La, α-Ga and O₂ molecules.", "The relaxed crystal is itself among the listed phases, one built by analogy with a form of SrPrGa₃O₇.", "No moments survive from a start with parallel spins.", "The band gap is direct, at Γ."]}, "run_times": {"relaxation_and_ground_state": ["The learned potential PET-MAD, first guess at the structure, which DFT may not use (24 atoms): 15 s on 4 vCPUs (AMD EPYC).", "r²SCAN single point (24 atoms, 24 k-points, spin-polarised): 41 s on 4 vCPUs (AMD EPYC).", "r²SCAN single point (24 atoms, 128 k-points): 22 s on 16 vCPUs (AMD EPYC).", "r²SCAN relaxation (24 atoms, 24 k-points, 5 steps): 14 s on 16 vCPUs (AMD EPYC).", "r²SCAN single point with band energies (24 atoms, 24 k-points, bands at 48 k-points): 18 s on 16 vCPUs (AMD EPYC).", "r²SCAN single point with band energies (24 atoms, 24 k-points, bands at 4 k-points): 19 s on 4 vCPUs (AMD EPYC).", "Together these used 19 vCPU-minutes."]}}